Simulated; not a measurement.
{"material": "amorphous Ti₀.₆Si₀.₄O₂ on GaN", "family": "amorphous insulators on GaN and silicon carbide", "design": {"channel": "GaN", "host": "Ti", "guest": "Si", "share": 0.4, "nitrogen": 0}, "what": "one periodic stack of amorphous Ti₀.₆Si₀.₄O₂ and GaN(0001), with two interfaces", "formula": "Ga120Ti23H18N120O85Si15", "method": "Quenched from the melt with the learned potential PET-MAD, and partly relaxed in r²SCAN with the channel's inner planes held. The barriers use this stack's line-up, HSE06 edges for the channel, and dielectric-dependent PBE0 edges for the vibrating glass. The channel is two mirrored halves, whose backs are capped with hydrogen and face each other across a gap.", "check_against_measurements": {"summary": "Barriers for holes were compared with 18 photoemission values from three groups, mostly of simple oxides on GaN. A change of insulator within one group's values was 0.63 eV off, against 1.03 eV for predicting no change, but among the metal oxides alone it was hardly better than predicting no change. Barriers for electrons failed the same check (1.6 eV off, no better than no change), and oxynitrides, the interface's own dipole and the other properties are unchecked.", "properties": {"barrier for holes": {"bar": "missed, with an error in a change of 0.63 eV, where 0.5 was allowed and predicting no change gives 1.03", "least_change_taken_as_resolved": "0.65 eV"}}, "failed": {"barrier for electrons": "an error in a change of 1.63 eV, against a bar of 0.50 and 1.60 for predicting no change"}}, "known_limit": "Against 12 measured cases on GaN and SiC, ten of this method's conduction edges were within about 0.8 eV, as often high as low. MgO's was about 3 eV too low, and that of an oxide of Al and Ti 1.5 eV too high. So a change in the barrier for electrons between insulators was no better than predicting none.", "caveats": ["By our own rule, a cell is partly crystallised if its cations' strongest Bragg peak is over half a perfect crystal's. Glassy ones have 0.15 to 0.4 of it, and some lie between.", "The hybrid's gaps of these glasses can miss those of real films by about 2 eV either way. Silica's is 9.9 eV against a measured 8.9 (Afanas'ev and Stesmans, 2000), and MgO's barriers on GaN are 2.3 eV for holes and 0.1 for electrons, against a measured 1.2 and 2.8 (Supardan and colleagues, 2019)."], "against_photoemission": "This very pair wasn't compared. In the check's TiO₂ on GaN, the insulator's conduction edge over the channel's valence edge is 0.53 eV above one group's measured value, and the barrier for holes is 0.34 eV above one group's measured value. This design may miss by another amount.", "quench_ps": 13.8, "partly_crystallised": false, "strongest_bragg_peak_of_the_cations": 0.39, "barriers_ev": {"electrons": 1.748, "holes": 1.216}, "r2scan_gap_at_one_k_point_ev": 2.2, "largest_force_left_ev_angstrom": 0.094, "structure_from_learned_potential": {"lattice_angstrom": [[9.567, 5.524, 0.0], [-9.567, 5.524, 0.0], [0.0, 0.0, 47.564]], "sites_fractional": [["Ga", 0.9978, 0.4983, 0.5882], ["Ga", 0.1617, 0.8325, 0.5898], ["Ga", 0.9966, 0.9954, 0.5889], ["Ga", 0.1641, 0.3359, 0.59], ["Ga", 0.332, 0.6671, 0.5828], ["Ga", 0.328, 0.1653, 0.5922], ["Ga", 0.4966, 0.4945, 0.5917], ["Ga", 0.6652, 0.8328, 0.59], ["Ga", 0.4988, 0.0018, 0.5902], ["Ga", 0.6654, 0.3299, 0.5889], ["Ga", 0.8234, 0.6616, 0.5917], ["Ga", 0.8362, 0.1645, 0.5905], ["N", 0.1654, 0.6683, 0.5759], ["N", 0.3297, 0.0015, 0.5772], ["N", 0.1647, 0.1677, 0.5772], ["N", 0.3339, 0.5001, 0.5764], ["N", 0.4987, 0.8343, 0.5761], ["N", 0.4943, 0.3285, 0.5771], ["N", 0.6583, 0.6629, 0.5768], ["N", 0.8313, 0.9974, 0.5759], ["N", 0.669, 0.1631, 0.5765], ["N", 0.8311, 0.4997, 0.5766], ["N", 0.9916, 0.8257, 0.5764], ["N", 0.999, 0.3318, 0.5755], ["Ga", 0.1652, 0.6672, 0.5343], ["Ga", 0.333, 0.001, 0.5359], ["Ga", 0.1669, 0.1667, 0.5358], ["Ga", 0.334, 0.4984, 0.5347], ["Ga", 0.502, 0.8354, 0.5346], ["Ga", 0.4986, 0.3322, 0.5358], ["Ga", 0.6657, 0.6661, 0.5358], ["Ga", 0.8333, 0.0001, 0.5353], ["Ga", 0.6677, 0.1661, 0.5355], ["Ga", 0.8326, 0.5005, 0.5354], ["Ga", 0.998, 0.8317, 0.5355], ["Ga", 0.9996, 0.3323, 0.535], ["N", 0.0, 0.5, 0.5218], ["N", 0.1667, 0.8333, 0.5218], ["N", 0.0, 0.0, 0.5218], ["N", 0.1667, 0.3333, 0.5218], ["N", 0.3333, 0.6667, 0.5218], ["N", 0.3333, 0.1667, 0.5218], ["N", 0.5, 0.5, 0.5218], ["N", 0.6667, 0.8333, 0.5218], ["N", 0.5, 0.0, 0.5218], ["N", 0.6667, 0.3333, 0.5218], ["N", 0.8333, 0.6667, 0.5218], ["N", 0.8333, 0.1667, 0.5218], ["Ga", 0.0, 0.5, 0.4807], ["Ga", 0.1667, 0.8333, 0.4807], ["Ga", 0.0, 0.0, 0.4807], ["Ga", 0.1667, 0.3333, 0.4807], ["Ga", 0.3333, 0.6667, 0.4807], ["Ga", 0.3333, 0.1667, 0.4807], ["Ga", 0.5, 0.5, 0.4807], ["Ga", 0.6667, 0.8333, 0.4807], ["Ga", 0.5, 0.0, 0.4807], ["Ga", 0.6667, 0.3333, 0.4807], ["Ga", 0.8333, 0.6667, 0.4807], ["Ga", 0.8333, 0.1667, 0.4807], ["N", 0.1667, 0.6667, 0.4672], ["N", 0.3333, 1.0, 0.4672], ["N", 0.1667, 0.1667, 0.4672], ["N", 0.3333, 0.5, 0.4672], ["N", 0.5, 0.8333, 0.4672], ["N", 0.5, 0.3333, 0.4672], ["N", 0.6667, 0.6667, 0.4672], ["N", 0.8333, 1.0, 0.4672], ["N", 0.6667, 0.1667, 0.4672], ["N", 0.8333, 0.5, 0.4672], ["N", 0.0, 0.8333, 0.4672], ["N", 1.0, 0.3333, 0.4672], ["Ga", 0.1667, 0.6667, 0.4261], ["Ga", 0.3333, 1.0, 0.4261], ["Ga", 0.1667, 0.1667, 0.4261], ["Ga", 0.3333, 0.5, 0.4261], ["Ga", 0.5, 0.8333, 0.4261], ["Ga", 0.5, 0.3333, 0.4261], ["Ga", 0.6667, 0.6667, 0.4261], ["Ga", 0.8333, 1.0, 0.4261], ["Ga", 0.6667, 0.1667, 0.4261], ["Ga", 0.8333, 0.5, 0.4261], ["Ga", 0.0, 0.8333, 0.4261], ["Ga", 1.0, 0.3333, 0.4261], ["N", 0.0, 0.5, 0.4126], ["N", 0.1667, 0.8333, 0.4126], ["N", 0.0, 0.0, 0.4126], ["N", 0.1667, 0.3333, 0.4126], ["N", 0.3333, 0.6667, 0.4126], ["N", 0.3333, 0.1667, 0.4126], ["N", 0.5, 0.5, 0.4126], ["N", 0.6667, 0.8333, 0.4126], ["N", 0.5, 0.0, 0.4126], ["N", 0.6667, 0.3333, 0.4126], ["N", 0.8333, 0.6667, 0.4126], ["N", 0.8333, 0.1667, 0.4126], ["Ga", 0.0, 0.5, 0.3715], ["Ga", 0.1667, 0.8333, 0.3715], ["Ga", 0.0, 0.0, 0.3715], ["Ga", 0.1667, 0.3333, 0.3715], ["Ga", 0.3333, 0.6667, 0.3715], ["Ga", 0.3333, 0.1667, 0.3715], ["Ga", 0.5, 0.5, 0.3715], ["Ga", 0.6667, 0.8333, 0.3715], ["Ga", 0.5, 0.0, 0.3715], ["Ga", 0.6667, 0.3333, 0.3715], ["Ga", 0.8333, 0.6667, 0.3715], ["Ga", 0.8333, 0.1667, 0.3715], ["N", 0.1667, 0.6667, 0.358], ["N", 0.3333, 1.0, 0.358], ["N", 0.1667, 0.1667, 0.358], ["N", 0.3333, 0.5, 0.358], ["N", 0.5, 0.8333, 0.358], ["N", 0.5, 0.3333, 0.358], ["N", 0.6667, 0.6667, 0.358], ["N", 0.8333, 1.0, 0.358], ["N", 0.6667, 0.1667, 0.358], ["N", 0.8333, 0.5, 0.358], ["N", 0.0, 0.8333, 0.358], ["N", 1.0, 0.3333, 0.358], ["H", 0.3333, 1.0, 0.3366], ["H", 0.1667, 0.1667, 0.3366], ["H", 0.3333, 0.5, 0.3366], ["H", 0.5, 0.8333, 0.3366], ["H", 0.6667, 0.6667, 0.3366], ["H", 0.6667, 0.1667, 0.3366], ["H", 0.8333, 0.5, 0.3366], ["H", 0.0, 0.8333, 0.3366], ["H", 1.0, 0.3333, 0.3366], ["Ga", 0.994, 0.4951, 0.0025], ["Ga", 0.1617, 0.8307, 0.9987], ["Ga", 0.9954, 0.9962, 0.9996], ["Ga", 0.1655, 0.3358, 0.9978], ["Ga", 0.3288, 0.6665, 0.0028], ["Ga", 0.3301, 0.1623, 0.9992], ["Ga", 0.501, 0.4953, 0.0008], ["Ga", 0.6573, 0.8221, 0.9992], ["Ga", 0.4976, 0.9967, 0.0008], ["Ga", 0.6649, 0.3279, 0.0002], ["Ga", 0.8357, 0.6666, 0.9997], ["Ga", 0.8299, 0.1628, 0.0015], ["N", 0.1604, 0.6663, 0.0147], ["N", 0.3293, 0.9958, 0.0126], ["N", 0.1647, 0.1675, 0.0115], ["N", 0.3347, 0.4997, 0.0132], ["N", 0.4978, 0.8318, 0.0145], ["N", 0.4967, 0.3263, 0.0137], ["N", 0.6672, 0.6628, 0.0134], ["N", 0.8256, 0.992, 0.0126], ["N", 0.6627, 0.1628, 0.0144], ["N", 0.8268, 0.4958, 0.0136], ["N", 0.0004, 0.8332, 0.0144], ["N", 0.9978, 0.328, 0.0141], ["Ga", 0.1657, 0.6677, 0.0551], ["Ga", 0.3324, 0.9991, 0.0541], ["Ga", 0.1665, 0.1671, 0.0536], ["Ga", 0.3334, 0.4994, 0.0544], ["Ga", 0.5006, 0.8337, 0.055], ["Ga", 0.4996, 0.332, 0.0545], ["Ga", 0.6673, 0.6665, 0.0544], ["Ga", 0.8323, 0.9983, 0.0541], ["Ga", 0.6661, 0.1664, 0.055], ["Ga", 0.832, 0.4997, 0.0546], ["Ga", 0.0006, 0.8334, 0.0546], ["Ga", 0.0004, 0.3324, 0.0548], ["N", 0.0, 0.5, 0.0681], ["N", 0.1667, 0.8333, 0.0681], ["N", 0.0, 0.0, 0.0681], ["N", 0.1667, 0.3333, 0.0681], ["N", 0.3333, 0.6667, 0.0681], ["N", 0.3333, 0.1667, 0.0681], ["N", 0.5, 0.5, 0.0681], ["N", 0.6667, 0.8333, 0.0681], ["N", 0.5, 0.0, 0.0681], ["N", 0.6667, 0.3333, 0.0681], ["N", 0.8333, 0.6667, 0.0681], ["N", 0.8333, 0.1667, 0.0681], ["Ga", 0.0, 0.5, 0.1092], ["Ga", 0.1667, 0.8333, 0.1092], ["Ga", 0.0, 0.0, 0.1092], ["Ga", 0.1667, 0.3333, 0.1092], ["Ga", 0.3333, 0.6667, 0.1092], ["Ga", 0.3333, 0.1667, 0.1092], ["Ga", 0.5, 0.5, 0.1092], ["Ga", 0.6667, 0.8333, 0.1092], ["Ga", 0.5, 0.0, 0.1092], ["Ga", 0.6667, 0.3333, 0.1092], ["Ga", 0.8333, 0.6667, 0.1092], ["Ga", 0.8333, 0.1667, 0.1092], ["N", 0.1667, 0.6667, 0.1227], ["N", 0.3333, 1.0, 0.1227], ["N", 0.1667, 0.1667, 0.1227], ["N", 0.3333, 0.5, 0.1227], ["N", 0.5, 0.8333, 0.1227], ["N", 0.5, 0.3333, 0.1227], ["N", 0.6667, 0.6667, 0.1227], ["N", 0.8333, 1.0, 0.1227], ["N", 0.6667, 0.1667, 0.1227], ["N", 0.8333, 0.5, 0.1227], ["N", 0.0, 0.8333, 0.1227], ["N", 1.0, 0.3333, 0.1227], ["Ga", 0.1667, 0.6667, 0.1638], ["Ga", 0.3333, 1.0, 0.1638], ["Ga", 0.1667, 0.1667, 0.1638], ["Ga", 0.3333, 0.5, 0.1638], ["Ga", 0.5, 0.8333, 0.1638], ["Ga", 0.5, 0.3333, 0.1638], ["Ga", 0.6667, 0.6667, 0.1638], ["Ga", 0.8333, 1.0, 0.1638], ["Ga", 0.6667, 0.1667, 0.1638], ["Ga", 0.8333, 0.5, 0.1638], ["Ga", 0.0, 0.8333, 0.1638], ["Ga", 1.0, 0.3333, 0.1638], ["N", 0.0, 0.5, 0.1773], ["N", 0.1667, 0.8333, 0.1773], ["N", 0.0, 0.0, 0.1773], ["N", 0.1667, 0.3333, 0.1773], ["N", 0.3333, 0.6667, 0.1773], ["N", 0.3333, 0.1667, 0.1773], ["N", 0.5, 0.5, 0.1773], ["N", 0.6667, 0.8333, 0.1773], ["N", 0.5, 0.0, 0.1773], ["N", 0.6667, 0.3333, 0.1773], ["N", 0.8333, 0.6667, 0.1773], ["N", 0.8333, 0.1667, 0.1773], ["Ga", 0.0, 0.5, 0.2184], ["Ga", 0.1667, 0.8333, 0.2184], ["Ga", 0.0, 0.0, 0.2184], ["Ga", 0.1667, 0.3333, 0.2184], ["Ga", 0.3333, 0.6667, 0.2184], ["Ga", 0.3333, 0.1667, 0.2184], ["Ga", 0.5, 0.5, 0.2184], ["Ga", 0.6667, 0.8333, 0.2184], ["Ga", 0.5, 0.0, 0.2184], ["Ga", 0.6667, 0.3333, 0.2184], ["Ga", 0.8333, 0.6667, 0.2184], ["Ga", 0.8333, 0.1667, 0.2184], ["N", 0.1667, 0.6667, 0.2319], ["N", 0.3333, 1.0, 0.2319], ["N", 0.1667, 0.1667, 0.2319], ["N", 0.3333, 0.5, 0.2319], ["N", 0.5, 0.8333, 0.2319], ["N", 0.5, 0.3333, 0.2319], ["N", 0.6667, 0.6667, 0.2319], ["N", 0.8333, 1.0, 0.2319], ["N", 0.6667, 0.1667, 0.2319], ["N", 0.8333, 0.5, 0.2319], ["N", 0.0, 0.8333, 0.2319], ["N", 1.0, 0.3333, 0.2319], ["H", 0.3333, 1.0, 0.2533], ["H", 0.1667, 0.1667, 0.2533], ["H", 0.3333, 0.5, 0.2533], ["H", 0.5, 0.8333, 0.2533], ["H", 0.6667, 0.6667, 0.2533], ["H", 0.6667, 0.1667, 0.2533], ["H", 0.8333, 0.5, 0.2533], ["H", 0.0, 0.8333, 0.2533], ["H", 1.0, 0.3333, 0.2533], ["O", 0.0493, 0.3622, 0.8761], ["O", 0.4967, 0.9826, 0.9613], ["O", 0.3357, 0.3289, 0.6883], ["O", 0.0852, 0.7408, 0.71], ["Ti", 0.9189, 0.0954, 0.8236], ["O", 0.2874, 0.3688, 0.8636], ["Ti", 0.7383, 0.5197, 0.7166], ["Si", 0.6327, 0.5527, 0.649], ["O", 0.1003, 0.4922, 0.6806], ["O", 0.1851, 0.4589, 0.8269], ["O", 0.5353, 0.6133, 0.8706], ["O", 0.1418, 0.8336, 0.6278], ["O", 0.7839, 0.9515, 0.8822], ["O", 0.5279, 0.3914, 0.7796], ["Ti", 0.4509, 0.0099, 0.7991], ["O", 0.4082, 0.6279, 0.9235], ["Ti", 0.9261, 0.0576, 0.6513], ["Ti", 0.0578, 0.5637, 0.7109], ["O", 0.9567, 0.8755, 0.7459], ["O", 0.5282, 0.8756, 0.6712], ["O", 0.5621, 0.0055, 0.8729], ["O", 0.406, 0.1096, 0.7746], ["O", 0.5737, 0.4664, 0.8384], ["Si", 0.2261, 0.6961, 0.8916], ["Ti", 0.5433, 0.5874, 0.9329], ["O", 0.2224, 0.425, 0.7737], ["O", 0.3528, 0.1609, 0.9595], ["Ti", 0.4627, 0.7969, 0.9414], ["Si", 0.6781, 0.3053, 0.658], ["O", 0.5523, 0.4011, 0.7203], ["O", 0.5802, 0.1509, 0.6718], ["O", 0.559, 0.7354, 0.8153], ["O", 0.0238, 0.4928, 0.6254], ["Ti", 0.1515, 0.8119, 0.8338], ["O", 0.6731, 0.8623, 0.6275], ["O", 0.2974, 0.6917, 0.9651], ["Ti", 0.6416, 0.6567, 0.8376], ["O", 0.9207, 0.4471, 0.8409], ["O", 0.2846, 0.1554, 0.6335], ["Si", 0.4815, 0.9893, 0.6607], ["Ti", 0.2402, 0.1684, 0.8405], ["O", 0.1156, 0.58, 0.9131], ["O", 0.6912, 0.3078, 0.8719], ["O", 0.5656, 0.9473, 0.7868], ["O", 0.6192, 0.9467, 0.9223], ["O", 0.5249, 0.4657, 0.9629], ["O", 0.4732, 0.9797, 0.6272], ["O", 0.7969, 0.154, 0.9635], ["Si", 0.6893, 0.0171, 0.8915], ["O", 0.178, 0.9849, 0.8368], ["O", 0.3345, 0.8257, 0.9134], ["O", 0.1613, 0.758, 0.8693], ["O", 0.6033, 0.6662, 0.6662], ["Ti", 0.5338, 0.1569, 0.8649], ["O", 0.5081, 0.1543, 0.9186], ["Si", 0.9898, 0.8398, 0.9486], ["O", 0.3159, 0.2524, 0.7457], ["Ti", 0.5058, 0.2942, 0.9406], ["Ti", 0.475, 0.4281, 0.871], ["O", 0.9743, 0.8404, 0.9146], ["O", 0.6403, 0.2973, 0.6256], ["O", 0.1992, 0.3789, 0.6282], ["Ti", 0.6692, 0.1353, 0.94], ["O", 0.179, 0.3852, 0.9605], ["O", 0.9965, 0.233, 0.7983], ["O", 0.5087, 0.4185, 0.9115], ["Ti", 0.9878, 0.8316, 0.7103], ["O", 0.8347, 0.3382, 0.6647], ["O", 0.7898, 0.9391, 0.6755], ["O", 0.7791, 0.1789, 0.9045], ["O", 0.5264, 0.1303, 0.8272], ["O", 0.9992, 0.6817, 0.8139], ["O", 0.6723, 0.8063, 0.7633], ["O", 0.9815, 0.9707, 0.9618], ["O", 0.3021, 0.8517, 0.8129], ["O", 0.1501, 0.8639, 0.9585], ["O", 0.7656, 0.6278, 0.6284], ["O", 0.4042, 0.6916, 0.7682], ["Ti", 0.8273, 0.8094, 0.7747], ["O", 0.6589, 0.4416, 0.6695], ["Si", 0.641, 0.8288, 0.6607], ["O", 0.1813, 0.5716, 0.7362], ["O", 0.0603, 0.1326, 0.8461], ["Si", 0.1988, 0.4521, 0.8605], ["Si", 0.3004, 0.5513, 0.7513], ["O", 0.0699, 0.9545, 0.6804], ["Ti", 0.0044, 0.374, 0.6518], ["O", 0.4845, 0.461, 0.631], ["Si", 0.1081, 0.3989, 0.7973], ["Ti", 0.8315, 0.818, 0.8916], ["Ti", 0.1523, 0.5243, 0.9468], ["Si", 0.3932, 0.3696, 0.7209], ["O", 0.382, 0.5065, 0.7292], ["O", 0.3976, 0.2165, 0.8646], ["O", 0.7756, 0.4377, 0.7961], ["Ti", 0.3164, 0.9854, 0.9313], ["O", 0.2905, 0.2267, 0.8043], ["O", 0.3268, 0.9537, 0.6717], ["O", 0.8878, 0.1754, 0.6286], ["O", 0.7596, 0.5888, 0.7536], ["O", 0.0265, 0.4818, 0.7896], ["O", 0.0748, 0.2133, 0.6671], ["O", 0.7014, 0.7043, 0.9166], ["Si", 0.3822, 0.243, 0.776], ["Ti", 0.8665, 0.3076, 0.8664], ["O", 0.2829, 0.6113, 0.8726], ["O", 0.8114, 0.7402, 0.8578], ["Ti", 0.261, 0.295, 0.6532], ["O", 0.8166, 0.1567, 0.8451], ["O", 0.6529, 0.2954, 0.9605], ["Ti", 0.1914, 0.9671, 0.6528], ["O", 0.0027, 0.4964, 0.9646], ["O", 0.9977, 0.9855, 0.6274], ["O", 0.8674, 0.4641, 0.7177], ["O", 0.2365, 0.0163, 0.9067], ["O", 0.7308, 0.6485, 0.8007], ["Si", 0.6892, 0.5055, 0.7831], ["O", 0.5768, 0.7494, 0.9633], ["Si", 0.5485, 0.793, 0.7845], ["O", 0.8183, 0.6899, 0.7001], ["O", 0.8728, 0.6925, 0.9622], ["O", 0.8759, 0.9368, 0.8028], ["Si", 0.9292, 0.5134, 0.8103]]}, "structure_after_r2scan": {"lattice_angstrom": [[9.567, 5.524, 0.0], [-9.567, 5.524, 0.0], [0.0, 0.0, 47.564]], "sites_fractional": [["Ga", 0.9998, 0.5007, 0.5882], ["Ga", 0.1648, 0.8349, 0.5901], ["Ga", 0.999, 0.9977, 0.5891], ["Ga", 0.1676, 0.3387, 0.5902], ["Ga", 0.3335, 0.668, 0.5834], ["Ga", 0.3305, 0.1675, 0.5922], ["Ga", 0.5013, 0.4978, 0.5918], ["Ga", 0.6672, 0.8348, 0.5898], ["Ga", 0.5014, 0.0035, 0.5902], ["Ga", 0.6679, 0.3314, 0.5887], ["Ga", 0.8272, 0.6644, 0.5915], ["Ga", 0.8398, 0.1673, 0.5911], ["N", 0.1678, 0.6706, 0.5757], ["N", 0.3326, 0.0038, 0.5772], ["N", 0.1673, 0.1701, 0.5773], ["N", 0.3377, 0.5022, 0.5764], ["N", 0.5001, 0.8357, 0.5762], ["N", 0.4973, 0.3308, 0.5772], ["N", 0.6619, 0.6655, 0.5767], ["N", 0.834, 0.0002, 0.5761], ["N", 0.6718, 0.1649, 0.5765], ["N", 0.8334, 0.5019, 0.5764], ["N", 0.9951, 0.8286, 0.5766], ["N", 0.002, 0.3345, 0.5757], ["Ga", 0.1656, 0.6676, 0.5345], ["Ga", 0.3333, 0.0014, 0.536], ["Ga", 0.1672, 0.1671, 0.5359], ["Ga", 0.3344, 0.4987, 0.5349], ["Ga", 0.5019, 0.8354, 0.5348], ["Ga", 0.4989, 0.3324, 0.5359], ["Ga", 0.666, 0.6663, 0.5358], ["Ga", 0.8337, 0.0007, 0.5355], ["Ga", 0.6682, 0.1663, 0.5356], ["Ga", 0.8331, 0.5009, 0.5355], ["Ga", 0.9984, 0.832, 0.5357], ["Ga", 0.9998, 0.3325, 0.5352], ["N", 0.0, 0.5, 0.5218], ["N", 0.1667, 0.8333, 0.5218], ["N", 0.0, 0.0, 0.5218], ["N", 0.1667, 0.3333, 0.5218], ["N", 0.3333, 0.6667, 0.5218], ["N", 0.3333, 0.1667, 0.5218], ["N", 0.5, 0.5, 0.5218], ["N", 0.6667, 0.8333, 0.5218], ["N", 0.5, 0.0, 0.5218], ["N", 0.6667, 0.3333, 0.5218], ["N", 0.8333, 0.6667, 0.5218], ["N", 0.8333, 0.1667, 0.5218], ["Ga", 0.0, 0.5, 0.4807], ["Ga", 0.1667, 0.8333, 0.4807], ["Ga", 0.0, 0.0, 0.4807], ["Ga", 0.1667, 0.3333, 0.4807], ["Ga", 0.3333, 0.6667, 0.4807], ["Ga", 0.3333, 0.1667, 0.4807], ["Ga", 0.5, 0.5, 0.4807], ["Ga", 0.6667, 0.8333, 0.4807], ["Ga", 0.5, 0.0, 0.4807], ["Ga", 0.6667, 0.3333, 0.4807], ["Ga", 0.8333, 0.6667, 0.4807], ["Ga", 0.8333, 0.1667, 0.4807], ["N", 0.1667, 0.6667, 0.4672], ["N", 0.3333, 1.0, 0.4672], ["N", 0.1667, 0.1667, 0.4672], ["N", 0.3333, 0.5, 0.4672], ["N", 0.5, 0.8333, 0.4672], ["N", 0.5, 0.3333, 0.4672], ["N", 0.6667, 0.6667, 0.4672], ["N", 0.8333, 1.0, 0.4672], ["N", 0.6667, 0.1667, 0.4672], ["N", 0.8333, 0.5, 0.4672], ["N", 0.0, 0.8333, 0.4672], ["N", 1.0, 0.3333, 0.4672], ["Ga", 0.1667, 0.6667, 0.4261], ["Ga", 0.3333, 1.0, 0.4261], ["Ga", 0.1667, 0.1667, 0.4261], ["Ga", 0.3333, 0.5, 0.4261], ["Ga", 0.5, 0.8333, 0.4261], ["Ga", 0.5, 0.3333, 0.4261], ["Ga", 0.6667, 0.6667, 0.4261], ["Ga", 0.8333, 1.0, 0.4261], ["Ga", 0.6667, 0.1667, 0.4261], ["Ga", 0.8333, 0.5, 0.4261], ["Ga", 0.0, 0.8333, 0.4261], ["Ga", 1.0, 0.3333, 0.4261], ["N", 0.0, 0.5, 0.4126], ["N", 0.1667, 0.8333, 0.4126], ["N", 0.0, 0.0, 0.4126], ["N", 0.1667, 0.3333, 0.4126], ["N", 0.3333, 0.6667, 0.4126], ["N", 0.3333, 0.1667, 0.4126], ["N", 0.5, 0.5, 0.4126], ["N", 0.6667, 0.8333, 0.4126], ["N", 0.5, 0.0, 0.4126], ["N", 0.6667, 0.3333, 0.4126], ["N", 0.8333, 0.6667, 0.4126], ["N", 0.8333, 0.1667, 0.4126], ["Ga", 0.0, 0.5, 0.3715], ["Ga", 0.1667, 0.8333, 0.3715], ["Ga", 0.0, 0.0, 0.3715], ["Ga", 0.1667, 0.3333, 0.3715], ["Ga", 0.3333, 0.6667, 0.3715], ["Ga", 0.3333, 0.1667, 0.3715], ["Ga", 0.5, 0.5, 0.3715], ["Ga", 0.6667, 0.8333, 0.3715], ["Ga", 0.5, 0.0, 0.3715], ["Ga", 0.6667, 0.3333, 0.3715], ["Ga", 0.8333, 0.6667, 0.3715], ["Ga", 0.8333, 0.1667, 0.3715], ["N", 0.1667, 0.6667, 0.358], ["N", 0.3333, 1.0, 0.358], ["N", 0.1667, 0.1667, 0.358], ["N", 0.3333, 0.5, 0.358], ["N", 0.5, 0.8333, 0.358], ["N", 0.5, 0.3333, 0.358], ["N", 0.6667, 0.6667, 0.358], ["N", 0.8333, 1.0, 0.358], ["N", 0.6667, 0.1667, 0.358], ["N", 0.8333, 0.5, 0.358], ["N", 0.0, 0.8333, 0.358], ["N", 1.0, 0.3333, 0.358], ["H", 0.3333, 1.0, 0.3366], ["H", 0.1667, 0.1667, 0.3366], ["H", 0.3333, 0.5, 0.3366], ["H", 0.5, 0.8333, 0.3366], ["H", 0.6667, 0.6667, 0.3366], ["H", 0.6667, 0.1667, 0.3366], ["H", 0.8333, 0.5, 0.3366], ["H", 0.0, 0.8333, 0.3366], ["H", 1.0, 0.3333, 0.3366], ["Ga", 0.9966, 0.4978, 0.0021], ["Ga", 0.1645, 0.8336, 0.9986], ["Ga", 0.998, 0.9988, 0.9994], ["Ga", 0.1675, 0.3386, 0.9975], ["Ga", 0.331, 0.6684, 0.0023], ["Ga", 0.3329, 0.1649, 0.9988], ["Ga", 0.5035, 0.4972, 0.0007], ["Ga", 0.6603, 0.8244, 0.9994], ["Ga", 0.5003, 0.9988, 0.0004], ["Ga", 0.667, 0.3303, 0.0001], ["Ga", 0.8386, 0.6694, 0.9995], ["Ga", 0.8321, 0.165, 0.0014], ["N", 0.1631, 0.6685, 0.0144], ["N", 0.3321, 0.9984, 0.0125], ["N", 0.1675, 0.1701, 0.0113], ["N", 0.337, 0.5019, 0.013], ["N", 0.5, 0.8335, 0.0142], ["N", 0.499, 0.3281, 0.0136], ["N", 0.6696, 0.6647, 0.0134], ["N", 0.8283, 0.9943, 0.0126], ["N", 0.6648, 0.1649, 0.0143], ["N", 0.8295, 0.4983, 0.0134], ["N", 0.0031, 0.8357, 0.0143], ["N", 0.9999, 0.3308, 0.0139], ["Ga", 0.166, 0.6679, 0.0549], ["Ga", 0.3327, 0.9995, 0.054], ["Ga", 0.167, 0.1676, 0.0534], ["Ga", 0.3336, 0.4997, 0.0542], ["Ga", 0.5006, 0.8339, 0.0549], ["Ga", 0.4998, 0.3322, 0.0545], ["Ga", 0.6676, 0.6667, 0.0543], ["Ga", 0.8325, 0.9986, 0.0541], ["Ga", 0.6662, 0.1666, 0.0549], ["Ga", 0.8323, 0.5001, 0.0545], ["Ga", 0.0008, 0.8336, 0.0545], ["Ga", 0.0006, 0.3329, 0.0546], ["N", 0.0, 0.5, 0.0681], ["N", 0.1667, 0.8333, 0.0681], ["N", 0.0, 0.0, 0.0681], ["N", 0.1667, 0.3333, 0.0681], ["N", 0.3333, 0.6667, 0.0681], ["N", 0.3333, 0.1667, 0.0681], ["N", 0.5, 0.5, 0.0681], ["N", 0.6667, 0.8333, 0.0681], ["N", 0.5, 0.0, 0.0681], ["N", 0.6667, 0.3333, 0.0681], ["N", 0.8333, 0.6667, 0.0681], ["N", 0.8333, 0.1667, 0.0681], ["Ga", 0.0, 0.5, 0.1092], ["Ga", 0.1667, 0.8333, 0.1092], ["Ga", 0.0, 0.0, 0.1092], ["Ga", 0.1667, 0.3333, 0.1092], ["Ga", 0.3333, 0.6667, 0.1092], ["Ga", 0.3333, 0.1667, 0.1092], ["Ga", 0.5, 0.5, 0.1092], ["Ga", 0.6667, 0.8333, 0.1092], ["Ga", 0.5, 0.0, 0.1092], ["Ga", 0.6667, 0.3333, 0.1092], ["Ga", 0.8333, 0.6667, 0.1092], ["Ga", 0.8333, 0.1667, 0.1092], ["N", 0.1667, 0.6667, 0.1227], ["N", 0.3333, 1.0, 0.1227], ["N", 0.1667, 0.1667, 0.1227], ["N", 0.3333, 0.5, 0.1227], ["N", 0.5, 0.8333, 0.1227], ["N", 0.5, 0.3333, 0.1227], ["N", 0.6667, 0.6667, 0.1227], ["N", 0.8333, 1.0, 0.1227], ["N", 0.6667, 0.1667, 0.1227], ["N", 0.8333, 0.5, 0.1227], ["N", 0.0, 0.8333, 0.1227], ["N", 1.0, 0.3333, 0.1227], ["Ga", 0.1667, 0.6667, 0.1638], ["Ga", 0.3333, 1.0, 0.1638], ["Ga", 0.1667, 0.1667, 0.1638], ["Ga", 0.3333, 0.5, 0.1638], ["Ga", 0.5, 0.8333, 0.1638], ["Ga", 0.5, 0.3333, 0.1638], ["Ga", 0.6667, 0.6667, 0.1638], ["Ga", 0.8333, 1.0, 0.1638], ["Ga", 0.6667, 0.1667, 0.1638], ["Ga", 0.8333, 0.5, 0.1638], ["Ga", 0.0, 0.8333, 0.1638], ["Ga", 1.0, 0.3333, 0.1638], ["N", 0.0, 0.5, 0.1773], ["N", 0.1667, 0.8333, 0.1773], ["N", 0.0, 0.0, 0.1773], ["N", 0.1667, 0.3333, 0.1773], ["N", 0.3333, 0.6667, 0.1773], ["N", 0.3333, 0.1667, 0.1773], ["N", 0.5, 0.5, 0.1773], ["N", 0.6667, 0.8333, 0.1773], ["N", 0.5, 0.0, 0.1773], ["N", 0.6667, 0.3333, 0.1773], ["N", 0.8333, 0.6667, 0.1773], ["N", 0.8333, 0.1667, 0.1773], ["Ga", 0.0, 0.5, 0.2184], ["Ga", 0.1667, 0.8333, 0.2184], ["Ga", 0.0, 0.0, 0.2184], ["Ga", 0.1667, 0.3333, 0.2184], ["Ga", 0.3333, 0.6667, 0.2184], ["Ga", 0.3333, 0.1667, 0.2184], ["Ga", 0.5, 0.5, 0.2184], ["Ga", 0.6667, 0.8333, 0.2184], ["Ga", 0.5, 0.0, 0.2184], ["Ga", 0.6667, 0.3333, 0.2184], ["Ga", 0.8333, 0.6667, 0.2184], ["Ga", 0.8333, 0.1667, 0.2184], ["N", 0.1667, 0.6667, 0.2319], ["N", 0.3333, 1.0, 0.2319], ["N", 0.1667, 0.1667, 0.2319], ["N", 0.3333, 0.5, 0.2319], ["N", 0.5, 0.8333, 0.2319], ["N", 0.5, 0.3333, 0.2319], ["N", 0.6667, 0.6667, 0.2319], ["N", 0.8333, 1.0, 0.2319], ["N", 0.6667, 0.1667, 0.2319], ["N", 0.8333, 0.5, 0.2319], ["N", 0.0, 0.8333, 0.2319], ["N", 1.0, 0.3333, 0.2319], ["H", 0.3333, 1.0, 0.2533], ["H", 0.1667, 0.1667, 0.2533], ["H", 0.3333, 0.5, 0.2533], ["H", 0.5, 0.8333, 0.2533], ["H", 0.6667, 0.6667, 0.2533], ["H", 0.6667, 0.1667, 0.2533], ["H", 0.8333, 0.5, 0.2533], ["H", 0.0, 0.8333, 0.2533], ["H", 1.0, 0.3333, 0.2533], ["O", 0.0656, 0.3686, 0.876], ["O", 0.5032, 0.987, 0.9611], ["O", 0.3546, 0.34, 0.6882], ["O", 0.1107, 0.7546, 0.7088], ["Ti", 0.9427, 0.1116, 0.8218], ["O", 0.3059, 0.3801, 0.8636], ["Ti", 0.7615, 0.5326, 0.7163], ["Si", 0.6437, 0.5609, 0.6492], ["O", 0.1209, 0.5051, 0.6794], ["O", 0.2035, 0.4692, 0.8268], ["O", 0.5512, 0.6275, 0.8693], ["O", 0.1544, 0.8448, 0.628], ["O", 0.7981, 0.9634, 0.8825], ["O", 0.5512, 0.4044, 0.7789], ["Ti", 0.4731, 0.0236, 0.7982], ["O", 0.4247, 0.637, 0.9227], ["Ti", 0.9411, 0.0693, 0.6519], ["Ti", 0.0797, 0.5766, 0.7102], ["O", 0.9825, 0.8862, 0.7456], ["O", 0.5394, 0.8852, 0.6712], ["O", 0.5767, 0.016, 0.8723], ["O", 0.4256, 0.1219, 0.7737], ["O", 0.5947, 0.4797, 0.8384], ["Si", 0.2375, 0.7038, 0.8913], ["Ti", 0.5588, 0.5988, 0.9337], ["O", 0.2523, 0.4467, 0.7737], ["O", 0.3607, 0.1661, 0.9592], ["Ti", 0.4701, 0.8023, 0.9408], ["Si", 0.695, 0.3169, 0.658], ["O", 0.5742, 0.415, 0.7196], ["O", 0.5969, 0.1628, 0.6719], ["O", 0.5818, 0.7521, 0.8139], ["O", 0.035, 0.5058, 0.6252], ["Ti", 0.1762, 0.8259, 0.8327], ["O", 0.6731, 0.8622, 0.6271], ["O", 0.3035, 0.6927, 0.9644], ["Ti", 0.6601, 0.6701, 0.8369], ["O", 0.9444, 0.4616, 0.8401], ["O", 0.2939, 0.1646, 0.6335], ["Si", 0.496, 0.0016, 0.661], ["Ti", 0.2618, 0.1821, 0.8396], ["O", 0.1234, 0.5877, 0.9122], ["O", 0.711, 0.3184, 0.8709], ["O", 0.5928, 0.9669, 0.7857], ["O", 0.6269, 0.9529, 0.9221], ["O", 0.5308, 0.4699, 0.963], ["O", 0.4855, 0.9941, 0.6274], ["O", 0.8045, 0.1593, 0.9634], ["Si", 0.7003, 0.0253, 0.8918], ["O", 0.2026, 0.9992, 0.8354], ["O", 0.3445, 0.8316, 0.9133], ["O", 0.1788, 0.7697, 0.8684], ["O", 0.6142, 0.6737, 0.6665], ["Ti", 0.5521, 0.1692, 0.8639], ["O", 0.5178, 0.161, 0.9183], ["Si", 0.9966, 0.8449, 0.9485], ["O", 0.3374, 0.2675, 0.7453], ["Ti", 0.5141, 0.3004, 0.94], ["Ti", 0.4943, 0.4434, 0.8707], ["O", 0.9848, 0.8466, 0.9145], ["O", 0.6598, 0.309, 0.6256], ["O", 0.2061, 0.387, 0.6281], ["Ti", 0.6772, 0.142, 0.9399], ["O", 0.1815, 0.3909, 0.9604], ["O", 0.0223, 0.2481, 0.7963], ["O", 0.525, 0.4304, 0.9114], ["Ti", 0.0088, 0.8409, 0.7101], ["O", 0.8515, 0.3496, 0.665], ["O", 0.8002, 0.9471, 0.6748], ["O", 0.7886, 0.1856, 0.9049], ["O", 0.5488, 0.1455, 0.826], ["O", 0.0236, 0.6972, 0.8125], ["O", 0.699, 0.8235, 0.7624], ["O", 0.9891, 0.9762, 0.9617], ["O", 0.3281, 0.863, 0.8124], ["O", 0.1559, 0.8677, 0.9584], ["O", 0.7752, 0.6377, 0.6283], ["O", 0.4307, 0.7131, 0.7662], ["Ti", 0.8511, 0.8228, 0.7743], ["O", 0.6744, 0.452, 0.6691], ["Si", 0.6505, 0.836, 0.6606], ["O", 0.2044, 0.5847, 0.7352], ["O", 0.0816, 0.147, 0.8448], ["Si", 0.215, 0.4607, 0.8605], ["Si", 0.3263, 0.5694, 0.7506], ["O", 0.0843, 0.9664, 0.6803], ["Ti", 0.0209, 0.3875, 0.6512], ["O", 0.494, 0.4678, 0.6312], ["Si", 0.1329, 0.4145, 0.7965], ["Ti", 0.8451, 0.8287, 0.8912], ["Ti", 0.1534, 0.5284, 0.9464], ["Si", 0.4155, 0.3843, 0.7206], ["O", 0.4068, 0.5227, 0.7285], ["O", 0.417, 0.2295, 0.864], ["O", 0.7998, 0.4523, 0.7954], ["Ti", 0.3244, 0.9927, 0.9314], ["O", 0.313, 0.2427, 0.8036], ["O", 0.3424, 0.9675, 0.6724], ["O", 0.9006, 0.1838, 0.6288], ["O", 0.7832, 0.6015, 0.753], ["O", 0.0512, 0.4971, 0.7887], ["O", 0.0923, 0.2227, 0.6675], ["O", 0.7134, 0.713, 0.9157], ["Si", 0.4046, 0.257, 0.7754], ["Ti", 0.8855, 0.3189, 0.865], ["O", 0.2962, 0.6193, 0.8727], ["O", 0.8287, 0.7545, 0.8571], ["Ti", 0.2763, 0.308, 0.6534], ["O", 0.8382, 0.1697, 0.8434], ["O", 0.6593, 0.3005, 0.9605], ["Ti", 0.2069, 0.9784, 0.6533], ["O", 0.0054, 0.5045, 0.9641], ["O", 0.0048, 0.993, 0.6274], ["O", 0.8908, 0.4763, 0.7175], ["O", 0.2462, 0.025, 0.9066], ["O", 0.7512, 0.6611, 0.8], ["Si", 0.7123, 0.519, 0.7826], ["O", 0.5871, 0.7564, 0.963], ["Si", 0.5742, 0.8118, 0.7832], ["O", 0.8382, 0.7021, 0.6996], ["O", 0.8767, 0.6984, 0.962], ["O", 0.9009, 0.9501, 0.8021], ["Si", 0.954, 0.5286, 0.8095]]}, "definitions": "The barrier for holes is the channel's valence edge less the insulator's, and that for electrons is the insulator's conduction edge less the channel's. By our own rule, the glass's valence edge passes over one filled level for every 20 anions, which in oxides usually puts it 0.2 to 0.7 eV under the highest, and with nitrogen can put it further. Its conduction edge passes over up to as many empty levels that are spread over fewer than ten atoms.", "run_times": ["r²SCAN and HSE06 on the channel's crystal (4 atoms): 11 s on 16 vCPUs (Intel Xeon).", "melt, quench and vibrations of the glass with PET-MAD, 6 runs (105 atoms): 3,016 to 3,149 s each on 4 vCPUs (AMD EPYC).", "r²SCAN relaxation of the glass in the DFT code, 6 runs (105 atoms): 225 to 812 s each on 16 vCPUs (AMD EPYC, Intel Xeon).", "levels of the glass in the DFT code, once with HSE06 and twice with dielectric-dependent PBE0, 6 runs (105 atoms): 251 to 456 s each on 16 vCPUs (AMD EPYC, Intel Xeon).", "melt and quench of the insulator on the channel with PET-MAD, 10 runs (291 atoms): 1,363 to 3,841 s each on 16 vCPUs (AMD EPYC).", "r²SCAN relaxation of the stack in the DFT code, 10 runs (381 atoms): 324 to 1,009 s each on 16 vCPUs (AMD EPYC, Intel Xeon)."]}